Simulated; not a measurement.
{"formula": "Cs3MgCd2Cl9", "space_group": "P-3m1", "property": "relaxed structure and formation energy", "method": {"name": "r²SCAN+rVV10", "program": "dft"}, "notes": ["A learned potential took the relaxation's first steps, and DFT finished it. No distortion of lower symmetry was looked for, except any that an order of spins or orbitals brings, so the crystal may be unstable against one.", "The hull is built from a list of measured and predicted phases of these elements, in the same method. Most of those were relaxed by a learned potential and then loosely by DFT, which in a few left the potential's cell as it was.", "A label such as Cs1 counts that element's sites, in the structure's order.", "The formation energy is relative to bcc Cs, hcp Mg, hcp Cd and Cl₂ molecules.", "Our list of phases has no other structure of this formula, so none was compared.", "The gap of a halide in r²SCAN+rVV10 is typically 25 to 35% too narrow, by our tests."], "structure": {"cell": {"a": 7.292, "c": 8.935}, "sites": [["Cs", "1a", 0, 0, 0], ["Cs", "2d", "1/3", "2/3", 0.3319], ["Mg", "1b", 0, 0, 0.5], ["Cd", "2d", "1/3", "2/3", 0.8269], ["Cl", "3e", 0.5, 0, 0], ["Cl", "6i", 0.1625, 0.8375, 0.6614]], "relaxed_in": "r²SCAN+rVV10", "before_relaxation": {"source": "a calculated one from the Alexandria database", "space_group": "P-3m1", "cell": {"a": 7.433, "c": 9.12}, "sites": [["Cs", "1a", 0, 0, 0], ["Cs", "2d", "1/3", "2/3", 0.3321], ["Mg", "1b", 0, 0, 0.5], ["Cd", "2d", "1/3", "2/3", 0.8267], ["Cl", "3e", 0.5, 0, 0], ["Cl", "6i", 0.1622, 0.8378, 0.6609]]}}, "values": {"formation_energy_eV_per_atom": -2.022, "energy_above_hull_meV_per_atom": 4, "cohesive_energy_eV_per_atom": 3.26, "band_gap_eV": 3.27, "gap_is_direct": false, "least_direct_gap_eV": 3.33, "density_g_per_cm3": 3.9, "volume_Å3_per_atom": 27.43, "magnetic_order": "none", "dimensions_of_bonding": 3, "is_polar": false, "nearest_neighbours_Å": {"Mg–Cl": 2.51, "Cd–Cl": 2.61, "Cs–Cl": 3.64}, "neighbours": {"Cs1": "12 Cl (6 at 3.65 and 6 at 3.66 Å) [CsCl₁₂ cuboctahedron]", "Cs2": "12 Cl (3 at 3.64 and 9 at 3.65 Å) [CsCl₁₂ cuboctahedron]", "Mg": "6 Cl at 2.51 Å [MgCl₆ octahedron]", "Cd": "6 Cl (3 at 2.61 and 3 at 2.62 Å) [CdCl₆ octahedron]", "Cl1": "2 Cd at 2.61 Å (180° apart) and 4 Cs (2 at 3.64 and 2 at 3.65 Å)", "Cl2": "1 Mg at 2.51 Å, 1 Cd at 2.62 Å and 4 Cs (3 at 3.65 and 1 at 3.66 Å)"}, "lowest_mixture_of_other_formulas": [{"formula": "CsCdCl3", "space_group": "P6_3/mmc", "share_of_atoms": 0.667, "formation_energy_eV_per_atom": -1.864, "structure_is_from": "the Materials Project"}, {"formula": "CsMgCl3", "space_group": "P6_3/mmc", "share_of_atoms": 0.333, "formation_energy_eV_per_atom": -2.352, "structure_is_from": "the Materials Project"}], "energy_above_that_mixture_meV_per_atom": 4}, "notes_on_the_results": {"notes": ["Through its 6 Cl, Mg shares corners with 6 Cd. Through its 6 Cl, Cd shares corners with 3 Mg and 3 Cd (Cd–Cl–Cd 180°). That count leaves out Cs.", "No moments survive from a start with parallel spins.", "The band gap is indirect, from A to Γ. The least direct gap lies at Γ."], "on_the_method": {"known_error": "On compounds with a large volume per atom in our tests, it missed measured formation enthalpies by 0.06 eV per atom and volumes by 1.7% on average. Its competing phases and elements may have used any of our builds. Put on one zero, their energies agreed within 0.13 meV per atom in nine of ten, but about one magnetic run in fifty ended in another state."}}, "run_times": {"relaxation_and_ground_state": ["The learned potential PET-MAD, first guess at the structure, which DFT may not use (15 atoms): 11 s on 4 vCPUs (AMD EPYC).", "r²SCAN+rVV10 single point, 2 runs (15 atoms): 16 s (18 k-points, spin-polarised) and 34 s (5×5×5 k-mesh) on 4 vCPUs (Intel Xeon).", "r²SCAN+rVV10 relaxation (15 atoms, 18 k-points, 5 steps): 33 s on 4 vCPUs (Intel Xeon).", "r²SCAN+rVV10 single point with band energies (15 atoms, 36 k-points, bands at 25 k-points): 5 s on 16 vCPUs (AMD EPYC).", "r²SCAN+rVV10 single point with band energies (15 atoms, 36 k-points, bands at 12 k-points): 14 s on 4 vCPUs (Intel Xeon).", "Together these used 8.5 vCPU-minutes."]}}